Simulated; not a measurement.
{"formula": "TaSb3O8", "space_group": "P1", "property": "orbital make-up of the electronic states", "method": {"name": "r²SCAN, with Löwdin's projections of the states", "program": "our DFT code", "known_error": "In our tests on 61 crystals, our DFT code and VASP agreed within 0.05 eV on a centre and 1 point on a share nine times in ten, but another choice of orbitals often changes a share by 10 to 60% of itself, and typically moves a centre by 0.1 eV, or by 0.3 for an early metal's d and 0.7 for a metal's p."}, "notes": ["Our DFT code projects the states on free atoms' orbitals, made orthogonal by Löwdin's method, and our own script averages over energy, so counts and shares are approximate.", "A shell's centre is the mean energy of the middle 80% of its filled states, over all its element's atoms, and its marks are the means around their 10% and 90% points. Its count includes its share of the bonds, so a formally empty shell has one too.", "What a shell has below the lowest energy that is counted, as in the 2s bands of N, O and F, is left out, so its count can be short.", "Energies are from the valence-band top, and states are counted down to −12 eV, or −17 for Sb 5s. A shell may have gaps between its marks, so its centre is a mean and needn't be a level. Weight in a distant band can pull a mark far out, and the centre too.", "The shares of the highest filled and the lowest empty state are means over any states that are degenerate with them. Those within 0.3 eV can differ, since a flatter band nearby can outweigh that state.", "The rest of the states lies in shells that aren't named, such as most elements' outer s, or in no orbital, as between the atoms. Most metals' empty p shells aren't projected on, so their neighbours' counts and shares take in part of that weight.", "These states are calculated without spin–orbit coupling, which would split Sb 5p and Ta 5d.", "The remaining notes are on the crystal's structure and ground state.", "The gap in r²SCAN is typically 20 to 30% too narrow, by our tests."], "values": {"filled_shells": {"Ta 5d": {"electrons_per_atom": 2.3, "centre_eV": -4.17, "lower_mark_eV": -6.3, "upper_mark_eV": -1.9}, "Sb 5s": {"electrons_per_atom": 1.3, "centre_eV": -6.41, "lower_mark_eV": -9.5, "upper_mark_eV": -0.5}, "Sb 5p": {"electrons_per_atom": 1.3, "centre_eV": -4.21, "lower_mark_eV": -6.4, "upper_mark_eV": -0.9}, "O 2p": {"electrons_per_atom": 5.0, "centre_eV": -3.07, "lower_mark_eV": -6.5, "upper_mark_eV": -1.0}}, "shares_within_0.3_eV_of_the_valence_band_top_percent": {"O 2p": 58, "Sb 5s": 23, "Sb 5p": 15, "Ta 5d": 2, "the rest": 2}, "shares_within_0.3_eV_of_the_conduction_band_bottom_percent": {"Sb 5s": 34, "O 2p": 28, "Sb 5p": 20, "Ta 5d": 1, "the rest": 17}, "shares_of_the_highest_filled_state_percent": {"O 2p": 51, "Sb 5s": 28, "Sb 5p": 17, "Ta 5d": 2, "the rest": 2}, "shares_of_the_lowest_empty_state_percent": {"Sb 5s": 33, "O 2p": 28, "Sb 5p": 21, "Ta 5d": 1, "the rest": 18}}, "structure": {"cell": {"a": 4.895, "b": 5.504, "c": 23.723, "alpha": 89.99, "beta": 90, "gamma": 90.07}, "sites": [["Ta", "1a", 0, 0, 0], ["Ta", "1a", -0.0015, 0.2592, 0.75], ["Ta", "1a", 0.0022, 0.2639, 0.2501], ["Ta", "1a", 0.508, 0.7591, 0.7502], ["Sb", "1a", 0.0024, 0.0033, 0.5001], ["Sb", "1a", 0.0441, 0.608, 0.3758], ["Sb", "1a", 0.0504, 0.6097, 0.8756], ["Sb", "1a", 0.4554, 0.1095, 0.8755], ["Sb", "1a", 0.4578, 0.1121, 0.3759], ["Sb", "1a", 0.4975, 0.5001, 0.0014], ["Sb", "1a", 0.5018, 0.5033, 0.5003], ["Sb", "1a", 0.5045, 0.7639, 0.2517], ["Sb", "1a", 0.5463, 0.1541, 0.6253], ["Sb", "1a", 0.5462, 0.1522, 0.1258], ["Sb", "1a", 0.9552, 0.6551, 0.1261], ["Sb", "1a", 0.9588, 0.6551, 0.6251], ["O", "1a", 0.1612, 0.9543, 0.4236], ["O", "1a", 0.164, 0.9526, 0.9242], ["O", "1a", 0.1703, 0.2863, 0.8295], ["O", "1a", 0.1684, 0.2859, 0.3299], ["O", "1a", 0.2055, 0.7149, 0.5292], ["O", "1a", 0.2113, 0.7143, 0.029], ["O", "1a", 0.2185, 0.9922, 0.2271], ["O", "1a", 0.2251, 0.0032, 0.7259], ["O", "1a", 0.2808, 0.5032, 0.7259], ["O", "1a", 0.2851, 0.4937, 0.2255], ["O", "1a", 0.2934, 0.213, 0.0278], ["O", "1a", 0.2984, 0.2148, 0.5292], ["O", "1a", 0.3348, 0.7864, 0.8291], ["O", "1a", 0.3351, 0.7849, 0.3304], ["O", "1a", 0.3422, 0.4539, 0.4239], ["O", "1a", 0.3414, 0.4514, 0.9237], ["O", "1a", 0.6631, 0.8127, 0.1742], ["O", "1a", 0.6636, 0.4827, 0.5795], ["O", "1a", 0.6652, 0.4799, 0.0802], ["O", "1a", 0.6706, 0.8157, 0.6737], ["O", "1a", 0.7099, 0.05, 0.2781], ["O", "1a", 0.7092, 0.7834, 0.4735], ["O", "1a", 0.7105, 0.0591, 0.778], ["O", "1a", 0.7157, 0.7715, 0.9755], ["O", "1a", 0.7848, 0.2726, 0.9772], ["O", "1a", 0.7946, 0.2834, 0.4736], ["O", "1a", 0.7895, 0.5488, 0.2793], ["O", "1a", 0.7954, 0.5588, 0.7779], ["O", "1a", 0.8358, 0.9791, 0.0801], ["O", "1a", 0.8348, 0.3153, 0.6738], ["O", "1a", 0.8408, 0.9826, 0.5794], ["O", "1a", 0.837, 0.3114, 0.1743]], "relaxed_in": "r²SCAN", "starting_structure": "a calculated one from the Materials Project"}, "ground_state": {"method": "r²SCAN", "program": "our DFT code", "energy_above_hull_meV_per_atom": 1, "magnetic_order": "none"}, "run_times": {"this_property": ["Our DFT code, r²SCAN single point with density of states (48 atoms, 75 k-points, 360-point k-mesh for the density of states): 28 min on 16 vCPUs (Intel Xeon)."]}}